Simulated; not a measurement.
{"formula": "Tl2(OH)Br", "space_group": "P2_1/m", "property": "electric field gradients and quadrupole couplings", "method": {"name": "r²SCAN+rVV10", "program": "dft", "known_error": "In our tests on 74 crystals, 83 quadrupole couplings of various elements lay typically 10% from the measured ones, and within 25% four times in five, though small ones can be far off."}, "notes": ["The gradients are for atoms at rest. Vzz is the tensor's principal value of largest size. A coupling is the size of eQVzz/h, for the isotope's tabulated quadrupole moment Q (Stone, IAEA, INDC(NDS)-0833, 2021). A site's number counts its element's sites in the structure's order.", "Spin–orbit coupling is left out, which can move the gradients at and beside Tl. In our tests it moved some heavy elements' by next to nothing, and Bi's in Bi₂Se₃ by over half.", "We haven't compared a gradient at Tl1 and Tl2 with measurement, so the known error doesn't cover it.", "Our tests had no ²H. Where water or a CH₃, NH₃ or NH₄ group turns, a measured coupling is an average, and can be far smaller.", "The remaining notes are on the crystal's structure and ground state.", "The gap in r²SCAN+rVV10 is typically 20 to 30% too narrow, by our tests.", "With spin–orbit coupling a gap in r²SCAN+rVV10 is usually too narrow, so it needn't be nearer the real one than the gap without."], "caution": "Some of these results are doubtful; see the notes after them.", "structure": {"cell": {"a": 6.592, "b": 4.057, "c": 8.621, "beta": 105.8}, "sites": [["Tl", "2e", 0.1986, 0.25, 0.3394], ["Tl", "2e", 0.7242, 0.25, 0.9728], ["O", "2e", 0.0742, 0.25, 0.883], ["H", "2e", 0.1327, 0.25, 0.7913], ["Br", "2e", 0.7202, 0.25, 0.3701]], "relaxed_in": "r²SCAN+rVV10", "starting_structure": "a calculated one, made by putting other elements into a structure from the Materials Project or the Crystallography Open Database and relaxing it with the learned potential PET-OMat"}, "values": {"sites": {"Tl1": {"Vzz_1e21_V_per_m2": -3.18, "asymmetry": 0.82}, "Tl2": {"Vzz_1e21_V_per_m2": 15.3, "asymmetry": 0.1}, "O": {"Vzz_1e21_V_per_m2": 11.1, "asymmetry": 0.13, "isotope": "17O", "quadrupole_coupling_size_MHz": 6.87, "highest_NQR_line_MHz": 2.06}, "H": {"Vzz_1e21_V_per_m2": 4.23, "asymmetry": 0.0, "isotope": "2H", "quadrupole_coupling_size_MHz": 0.292, "highest_NQR_line_MHz": 0.22}, "Br": {"Vzz_1e21_V_per_m2": -4.63, "asymmetry": 0.91, "Vzz_axis": "along b", "isotope": "79Br", "quadrupole_coupling_size_MHz": 34.6, "highest_NQR_line_MHz": 19.5}}}, "ground_state": {"method": "r²SCAN+rVV10", "program": "dft", "energy_above_hull_meV_per_atom": 18, "magnetic_order": "none"}, "notes_on_the_results": {"notes": ["By Löwdin's projections, Br's p orbital along the axis of Vzz holds 1.83 electrons, and the two across it 1.77 each on average. These counts move charge from anions to cations, so they compare only between sites with like neighbours, and to about 0.03 electron. In our tests an imbalance of under 0.2 electron followed the gradient poorly.", "Where the asymmetry is near 1, Vzz's sign and axis say little.", "The remaining notes are on the crystal's structure and ground state.", "The crystal's strongest bonds, judged by their lengths, formed chains before its relaxation, and now form a three-dimensional network."]}, "run_times": {"this_property": ["r²SCAN+rVV10 single point with electric field gradients (10 atoms, 180 k-points): 10 s on 16 vCPUs (Intel Xeon).", "r²SCAN+rVV10 single point (10 atoms, 180 k-points): 10 s on 16 vCPUs (Intel Xeon).", "Together these used 5.3 vCPU-minutes."]}}